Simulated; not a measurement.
{"formula": "Ba3SrOs2O9", "space_group": "P-3m1", "property": "refractive index and optical absorption", "method": {"name": "r²SCAN by independent particles, moved to HSE06's gap, without excitons, local fields, phonons or spin–orbit coupling", "program": "dft", "known_error": "We have no test on magnets, and in our tests on 54 other crystals with direct gaps over 1.2 eV, it missed the refractive index measured below the gap by 3% on average."}, "notes": ["Spin–orbit coupling, which is left out, may change the gap and this spectrum.", "The onsets share the error of HSE06's gap. In our one test on a magnet of a 4d or 5d metal HSE06's gap was about 2 eV wider than the measured one, and in 44 magnetic insulators of 3d metals it missed by 0.7 eV on average.", "The remaining notes are on the crystal's structure and ground state.", "With spin–orbit coupling a gap in r²SCAN is usually too narrow, so it needn't be nearer the real one than the gap without.", "The magnetic orders were compared without spin–orbit coupling, which is strong on Os, and can change which is lowest.", "r²SCAN can choose the wrong magnetic order, or give one to a crystal that really has none."], "caution": "Some of these results are doubtful; see the notes after them.", "values": {"refractive_index_at_long_wavelengths": 2.37, "electronic_permittivity": 5.64, "refractive_index_at_589_nm": 2.64, "refractive_index_at_589_nm_by_polarisation": {"across c": 2.65, "along c": 2.64}, "birefringence_at_long_wavelengths": 0.004, "birefringence_at_589_nm": 0.011, "abbe_number": null, "onset_of_direct_absorption_at_1_per_μm_eV": 2.75, "onset_above_band_gap_eV": 0.32, "onset_of_direct_absorption_at_10_per_μm_eV": 2.87, "direct_absorption_at_589_nm_per_μm": 0, "efficiency_of_an_ideal_solar_cell_0.5_μm_thick_by_direct_absorption_percent": 7.3}, "structure": {"cell": {"a": 5.896, "c": 7.352}, "sites": [["Ba", "1a", 0, 0, 0], ["Ba", "2d", "1/3", "2/3", 0.3246], ["Sr", "1b", 0, 0, 0.5], ["Os", "2d", "1/3", "2/3", 0.847], ["O", "3e", 0.5, 0, 0], ["O", "6i", 0.1818, 0.8182, 0.697]], "relaxed_in": "r²SCAN", "starting_structure": "a guess, made by putting other elements into another crystal's structure, and relaxing or resizing it with learned potentials"}, "ground_state": {"method": "r²SCAN", "program": "dft", "energy_above_hull_meV_per_atom": 0, "magnetic_order": "antiferromagnetic"}, "notes_on_the_results": {"notes": ["Every transition is moved up by 1.25 eV, which makes the least direct gap 2.49 eV, as in HSE06. The band gap in HSE06 is 2.43 eV, and without phonons nothing is absorbed between the two.", "The transition across r²SCAN's least direct gap, at M, is forbidden or nearly so: its Kane energy 2|p|²/m is under 0.01 eV. No transition at that point up to 3.0 eV higher has a mean Kane energy of 1 eV.", "The polarisations' onsets lie close together: their spread, from where one reaches 1 per μm to where all do, is 0.07 eV.", "Up to 9 eV, the mean ε₂, smoothed by 0.1 eV, has peaks of 13 at 3.0 eV, 4.9 at 5.1 eV and 4.9 at 7.4 eV.", "The mean index rises by 0.4239 from 656 to 486 nm, for an Abbe number of 3.9, which doesn't count, since the crystal absorbs at or near those wavelengths.", "Sunlight (AM1.5G) offers 7.2 mA/cm² above the band gap of 2.43 eV, of which a film 500 nm thick on a mirror, with no reflection at its front, absorbs 3.7 by direct transitions. With only the radiative loss of a perfect absorber with that gap, a film's efficiency would be 7.3%. That is as uncertain as the absorption near the edge.", "The shift exceeds the gap that it corrects, so the strength of the absorption near the edge is uncertain. Where that absorption is strong, the index is uncertain too, even at long wavelengths. In a magnet one shift for all transitions is crude, and those within an ion's own shell, which colour many such crystals, are missing. If p, d or f levels of Os form a band edge, spin–orbit coupling mixes them, which can brighten a weak or forbidden transition, though not one that parity forbids.", "The remaining notes are on the crystal's structure and ground state.", "Without a U, the gap in r²SCAN of a compound with moments on an open d shell can be several times too narrow."]}, "run_times": {"this_property": ["HSE06 single point with band energies (15 atoms, 36 k-points, bands at 3 k-points, spin-polarised): 28 s on 16 vCPUs (AMD EPYC).", "r²SCAN single point with independent-particle optics (15 atoms, 240 k-points, 140 bands, k·p interpolation between the k-points, spin-polarised): 70 s on 16 vCPUs (Intel Xeon).", "r²SCAN single point with independent-particle optics (15 atoms, 240 k-points, 1 k-point for the optics, 50 empty bands, spin-polarised): 49 s on 16 vCPUs (Intel Xeon).", "Together these used 39 vCPU-minutes."]}}